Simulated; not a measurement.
{"formula": "NiRh2S2", "space_group": "Ibam", "property": "magnetic ground state among collinear orders", "method": {"name": "r²SCAN", "program": "dft", "known_error": "On metals of V to Ni other than oxides and halides in our tests, it told rightly whether a magnet has a net moment or is an antiferromagnet in 82 of 96, made strong magnets' net moments 14% too large on average, and gave moments to 13 of 22 that have no magnetic order. Its competing phases and elements may have used any of our builds. Put on one zero, their energies agreed within 0.13 meV per atom in nine of ten, but about one magnetic run in fifty ended in another state."}, "structure": {"cell": {"a": 5.782, "b": 9.826, "c": 4.745}, "sites": [["Ni", "4a", 0, 0, 0.25], ["Rh", "8j", 0.1184, 0.3779, 0], ["S", "8j", 0.2301, 0.1424, 0]], "relaxed_in": "r²SCAN", "starting_structure": "a calculated one from the Alexandria database"}, "values": {"magnetic_order": "none", "kind_of_order_is_decided_in_this_method": true, "net_moment_μB_per_formula_unit": 0.0}, "ground_state": {"method": "r²SCAN", "program": "dft", "energy_above_hull_meV_per_atom": 109}, "notes_on_the_results": {"notes": ["No lower state came from starting with parallel or opposed spins."]}}